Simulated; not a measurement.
{"series": "the step X• + HCl → X–Cl + H (X is the site's own atom), at the dangling bonds in a stack of SiO₂ on Si(001)", "what_changes": "the site", "about": "These values are gathered from the members' own records, and the series may have further members that aren't given here. A pair of members is compared in the methods that have both. The methods disagree on it if two put it in opposite orders, each by more than any stated margin, and it's otherwise too close to tell if one is within that margin. Signs are counted likewise. A percentage is null where the mean size is within the margin. Agreement between methods doesn't show that they're right.", "quantities": [{"quantity": "the reaction energy, in eV", "methods_and_checks": ["Plane-wave PAW DFT, with waves that fade out about a cutoff of 510 eV and end at 561, the one k-point (¼, ¼, ¼) and 0.01 eV of Gaussian smearing. A learned potential proposed each route, and r²SCAN and HSE06 each relaxed its ends and its elastic band, unless a member's note says otherwise. The other hybrids are single points on HSE06's path, and the other functionals on r²SCAN's. Each member has its own lowest route, so the partner atoms can differ, as well as what the series changes. A route has a start and an end. Each is this route's own local minimum, with the reactants or the products side by side, and their lowest form can lie well under it. A site alone was relaxed once from the clean stack's structure, with no search for lower forms. Against 10 measured activation energies of H₂'s reaction with dangling bonds and of the H's loss, with zero-point terms, HSE06 was 0.35 eV off on average (16% of their size). That missed our marks, but beat predicting no change between like cases. The others' mean misses were: HISS 0.36 eV (17%), r²SCAN 0.39 eV (18%). At the Si and Ge of a channel, its barriers counted from H₂ in the gas were on average 0.33 eV too low (21%), and its energies to free an H atom 0.48 eV too high (18%). Some of the measured barriers count from H₂ dissolved in the oxide, which could move that first error by 0.1 eV (6%) either way. Those are all in Si, SiGe, SiC or SiO₂, and no other material's, passivant's or step's energy was checked."], "members": [{"member": "a dangling bond on Si, backed by three O, at H139, 3.1 Å into the amorphous SiO₂ from interface 1, Si(001) under SiO₂", "HSE06": -0.33, "HISS": -0.41, "LC-ωPBE": -0.37, "r²SCAN": -0.3, "r²SCAN+rVV10": -0.29, "RPBE": -0.11}, {"member": "a dangling bond on Si, backed by two Si and one O, at H133, 1.2 Å into the Si from interface 1, Si(001) under SiO₂", "note": "In r²SCAN the H that is given off ends bonded to Si119, and not as a free atom. In r²SCAN the program warned that an end may lie above its minimum, which would make the barrier from it too low. In r²SCAN the path passes a well of at least 0.59 eV, so it is more than one step, and only one of its tops was climbed. In r²SCAN the path dips at least 0.59 eV under its start on that side of the top, so the barrier from that dip is higher. In r²SCAN the path dips at least 0.18 eV under its end on that side of the top, so the barrier from that dip is higher. The hybrids' values are single points on r²SCAN's path.", "HSE06": -0.86, "HISS": -0.83, "LC-ωPBE": -0.78, "r²SCAN": -0.95, "r²SCAN+rVV10": -0.94, "RPBE": -0.95}], "agreement": {"margin": 0.05, "all methods": {"on_each_member's_sign": {"agree": 2, "disagree": 0}, "on_each_pair's_order": {"agree": 1, "disagree": 0}}, "HISS against HSE06": {"on_each_member's_sign": {"agree": 2, "disagree": 0}, "on_each_pair's_order": {"agree": 1, "disagree": 0}, "mean_difference": -0.025, "mean_absolute_difference_as_percent_of_the_mean_size": 9.2, "mean_absolute_difference_in_changes_between_members_as_percent_of_their_mean_size": 20.8}, "LC-ωPBE against HSE06": {"on_each_member's_sign": {"agree": 2, "disagree": 0}, "on_each_pair's_order": {"agree": 1, "disagree": 0}, "mean_difference": 0.02, "mean_absolute_difference_as_percent_of_the_mean_size": 10.1, "mean_absolute_difference_in_changes_between_members_as_percent_of_their_mean_size": 22.6}, "r²SCAN against HSE06": {"on_each_member's_sign": {"agree": 2, "disagree": 0}, "on_each_pair's_order": {"agree": 1, "disagree": 0}, "mean_difference": -0.03, "mean_absolute_difference_as_percent_of_the_mean_size": 10.1, "mean_absolute_difference_in_changes_between_members_as_percent_of_their_mean_size": 22.6}, "r²SCAN+rVV10 against HSE06": {"on_each_member's_sign": {"agree": 2, "disagree": 0}, "on_each_pair's_order": {"agree": 1, "disagree": 0}, "mean_difference": -0.02, "mean_absolute_difference_as_percent_of_the_mean_size": 10.1, "mean_absolute_difference_in_changes_between_members_as_percent_of_their_mean_size": 22.6}, "RPBE against HSE06": {"on_each_member's_sign": {"agree": 2, "disagree": 0}, "on_each_pair's_order": {"agree": 1, "disagree": 0}, "mean_difference": 0.065, "mean_absolute_difference_as_percent_of_the_mean_size": 26.1, "mean_absolute_difference_in_changes_between_members_as_percent_of_their_mean_size": 58.5}}}, {"quantity": "the reaction energy between the separated reactants and products, in eV", "methods_and_checks": ["Plane-wave PAW DFT, with waves that fade out about a cutoff of 510 eV and end at 561, the one k-point (¼, ¼, ¼) and 0.01 eV of Gaussian smearing. A learned potential proposed each route, and r²SCAN and HSE06 each relaxed its ends and its elastic band, unless a member's note says otherwise. The other hybrids are single points on HSE06's path, and the other functionals on r²SCAN's. Each member has its own lowest route, so the partner atoms can differ, as well as what the series changes. A route has a start and an end. Each is this route's own local minimum, with the reactants or the products side by side, and their lowest form can lie well under it. A site alone was relaxed once from the clean stack's structure, with no search for lower forms. Against 10 measured activation energies of H₂'s reaction with dangling bonds and of the H's loss, with zero-point terms, HSE06 was 0.35 eV off on average (16% of their size). That missed our marks, but beat predicting no change between like cases. The others' mean misses were: HISS 0.36 eV (17%), r²SCAN 0.39 eV (18%). At the Si and Ge of a channel, its barriers counted from H₂ in the gas were on average 0.33 eV too low (21%), and its energies to free an H atom 0.48 eV too high (18%). Some of the measured barriers count from H₂ dissolved in the oxide, which could move that first error by 0.1 eV (6%) either way. Those are all in Si, SiGe, SiC or SiO₂, and no other material's, passivant's or step's energy was checked."], "members": [{"member": "a dangling bond on Si, backed by three O, at H139, 3.1 Å into the amorphous SiO₂ from interface 1, Si(001) under SiO₂", "HSE06": -0.44, "HISS": -0.54, "LC-ωPBE": -0.47, "r²SCAN": -0.5, "r²SCAN+rVV10": -0.68, "RPBE": -0.07}, {"member": "a dangling bond on Si, backed by two Si and one O, at H133, 1.2 Å into the Si from interface 1, Si(001) under SiO₂", "note": "In r²SCAN the H that is given off ends bonded to Si119, and not as a free atom. In r²SCAN the program warned that an end may lie above its minimum, which would make the barrier from it too low. In r²SCAN the path passes a well of at least 0.59 eV, so it is more than one step, and only one of its tops was climbed. In r²SCAN the path dips at least 0.59 eV under its start on that side of the top, so the barrier from that dip is higher. In r²SCAN the path dips at least 0.18 eV under its end on that side of the top, so the barrier from that dip is higher. The hybrids' values are single points on r²SCAN's path.", "HSE06": 0.28, "HISS": 0.15, "LC-ωPBE": 0.14, "r²SCAN": 0.19, "r²SCAN+rVV10": -0.01, "RPBE": 0.79}], "agreement": {"margin": 0.05, "all methods": {"on_each_member's_sign": {"agree": 1, "disagree": 0, "too_close_to_tell": 1}, "on_each_pair's_order": {"agree": 1, "disagree": 0}}, "HISS against HSE06": {"on_each_member's_sign": {"agree": 2, "disagree": 0}, "on_each_pair's_order": {"agree": 1, "disagree": 0}, "mean_difference": -0.115, "mean_absolute_difference_as_percent_of_the_mean_size": 31.9, "mean_absolute_difference_in_changes_between_members_as_percent_of_their_mean_size": 4.2}, "LC-ωPBE against HSE06": {"on_each_member's_sign": {"agree": 2, "disagree": 0}, "on_each_pair's_order": {"agree": 1, "disagree": 0}, "mean_difference": -0.085, "mean_absolute_difference_as_percent_of_the_mean_size": 23.6, "mean_absolute_difference_in_changes_between_members_as_percent_of_their_mean_size": 15.3}, "r²SCAN against HSE06": {"on_each_member's_sign": {"agree": 2, "disagree": 0}, "on_each_pair's_order": {"agree": 1, "disagree": 0}, "mean_difference": -0.075, "mean_absolute_difference_as_percent_of_the_mean_size": 20.8, "mean_absolute_difference_in_changes_between_members_as_percent_of_their_mean_size": 4.2}, "r²SCAN+rVV10 against HSE06": {"on_each_member's_sign": {"agree": 1, "disagree": 0, "too_close_to_tell": 1}, "on_each_pair's_order": {"agree": 1, "disagree": 0}, "mean_difference": -0.265, "mean_absolute_difference_as_percent_of_the_mean_size": 73.6, "mean_absolute_difference_in_changes_between_members_as_percent_of_their_mean_size": 6.9}, "RPBE against HSE06": {"on_each_member's_sign": {"agree": 2, "disagree": 0}, "on_each_pair's_order": {"agree": 1, "disagree": 0}, "mean_difference": 0.44, "mean_absolute_difference_as_percent_of_the_mean_size": 122.2, "mean_absolute_difference_in_changes_between_members_as_percent_of_their_mean_size": 19.4}}}]}